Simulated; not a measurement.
{"formula": "Sr2HgO2Br2", "space_group": "C2/m", "property": "band gap", "method": {"name": "HSE06, without phonons or spin–orbit coupling, but for the values that name the coupling", "program": "dft", "known_error": "In our tests on crystals other than halides to which it gave 4 to 6 eV, HSE06 missed 14 measured band gaps by 0.4 eV on average, nearly always too narrow, and 28 edges of absorption by as much, either way."}, "notes": ["HSE06's band edges were sought on its k-mesh, at points where the ground state's bands lie at or near their edges, and where its own levels pointed to a narrower gap. So a place that symmetry doesn't fix is usually taken from those bands, and is only rough.", "The change that spin–orbit coupling makes to the gap is from HSE06 made self-consistent with it.", "Coordinates of k are in the reciprocal axes of the conventional cell."], "values": {"band_gap_eV": 4.59, "gap_type": "indirect", "valence_top_at": "zone-boundary point k = (1, 0, −0.5)", "conduction_bottom_at": "Γ", "least_direct_gap_eV": 4.92, "least_direct_gap_at": "near k = (0.09, 0, −0.09)", "band_gap_with_spin_orbit_eV": 4.52, "least_direct_gap_with_spin_orbit_eV": 4.85}, "structure": {"cell": {"a": 11.963, "b": 4.047, "c": 8.116, "beta": 122.84}, "sites": [["Sr", "4i", 0.1918, 0, 0.7652], ["Hg", "2a", 0, 0, 0], ["O", "4i", 0.1872, 0, 0.0669], ["Br", "4i", 0.4196, 0, 0.6265]], "relaxed_in": "r²SCAN", "starting_structure": "a calculated one from the Alexandria database"}, "ground_state": {"method": "r²SCAN", "program": "dft", "energy_above_hull_meV_per_atom": 0, "band_gap_eV": 3.83, "band_gap_with_spin_orbit_eV": 3.77, "magnetic_order": "none"}, "run_times": {"this_property": ["HSE06 single point with band energies, 2 runs (7 atoms): 7 s (24 k-points, bands at 1 k-point) and 11 s (36 k-points, bands at 5 k-points) on 16 vCPUs (Intel Xeon).", "HSE06+SOC single point with band energies (7 atoms, 24 k-points, bands at 1 k-point): 16 s on 16 vCPUs (AMD EPYC).", "Together these used 9.1 vCPU-minutes."]}}